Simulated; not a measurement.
{"formula": "Tb3GaO6", "space_group": "Cmc2_1", "property": "effective masses", "method": {"name": "r²SCAN without spin–orbit coupling or phonons, as the bare bands' conductivity masses, averaged over each edge's carriers at 300 K", "program": "Our DFT code and BoltzTraP2 26.3.1", "known_error": "We have no test with 4f electrons in the core, and in our tests against HSE06 with spin–orbit coupling, r²SCAN's mean masses were 8% off for the electrons of 12 semiconductors and 13% off for the holes of nine, which were mostly too light."}, "notes": ["A carrier's mass is the harmonic mean over directions.", "The distance to the next band is the least at one k-point, among the states within 0.1 eV of the edge.", "Real 4f levels, which are left out, can lie within the gap, and then take the place of a band edge.", "Coordinates of k are in the reciprocal axes of the conventional cell.", "The remaining notes are on the crystal's structure and ground state.", "Tb is calculated as trivalent, with its 4f electrons held in the core, so their moment and levels are left out. Its PAW file is pslibrary's, regenerated with an added f projector that was set by agreement with VASP.", "The gap in r²SCAN is usually too narrow, but the 4f levels that are left out, above all Pr's and Tb's, can really lie inside a wide gap, and make the real one narrower still."], "structure": {"cell": {"a": 8.885, "b": 11.135, "c": 5.429}, "sites": [["Tb", "4a", 0, 0.1026, 0], ["Tb", "8b", 0.1929, 0.3946, 0.0473], ["Ga", "4a", 0, 0.3071, 0.5786], ["O", "4a", 0, 0.2841, 0.2439], ["O", "4a", 0, 0.4606, 0.7187], ["O", "8b", 0.1573, 0.237, 0.7549], ["O", "8b", 0.1601, 0.0158, 0.2747]], "relaxed_in": "r²SCAN", "starting_structure": "a measured one from the Crystallography Open Database"}, "values": {"electron_mass_mₑ": 0.47, "electron_masses_by_direction_mₑ": {"along c": 0.45, "along a": 0.47, "along b": 0.48}, "electron_density_of_states_mass_mₑ": 0.46, "effective_density_of_conduction_states_at_300_K_per_cm3": 7.7e+18, "conduction_bottom_at": "Γ", "distance_to_the_next_conduction_band_eV": 0.95, "hole_mass_mₑ": 2.1, "hole_masses_by_direction_mₑ": {"along c": 0.83, "along b": 8.4, "along a": 12}, "hole_density_of_states_mass_mₑ": 3.9, "effective_density_of_valence_states_at_300_K_per_cm3": 1.9e+20, "valence_top_at": "zone-boundary point k = (0, 1, 0)", "distance_to_the_next_valence_band_eV": 0.11}, "ground_state": {"method": "r²SCAN", "program": "our DFT code", "energy_above_hull_meV_per_atom": 0, "magnetic_order_without_4f_moments": "none"}, "run_times": {"this_property": ["Our DFT code, r²SCAN single point with band energies, 5 runs (20 atoms, 48 k-points): from 8 s (bands at 45 k-points) to 29 s (bands at 320 k-points) on 16 vCPUs (AMD EPYC), summing to 1.7 min.", "Our DFT code, r²SCAN single point with band energies (20 atoms, 48 k-points, bands at 4 k-points): 15 s on 4 vCPUs (AMD EPYC).", "BoltzTraP2, band interpolation and Boltzmann transport (20 atoms, 6 bands, 477 irreducible k-points): 14 s on 4 vCPUs (AMD EPYC).", "Together these used 29 vCPU-minutes."]}}